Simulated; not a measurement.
{"formula": "PtAu4", "space_group": "I4/m", "property": "relaxed structure and formation energy", "method": {"name": "r²SCAN", "program": "dft", "known_error": "On alloys and other crystals with few anions or none in our tests, it missed measured formation enthalpies by 0.05 eV per atom and volumes by 1.5% on average. Its competing phases and elements may have used any of our builds. Put on one zero, their energies agreed within 0.13 meV per atom in nine of ten, but about one magnetic run in fifty ended in another state."}, "notes": ["A learned potential took the relaxation's first steps, and DFT finished it. No distortion of lower symmetry was looked for, except any that an order of spins or orbitals brings, so the crystal may be unstable against one.", "The values with spin–orbit coupling rest on a further run, with no atom moved. All the others leave it out.", "The hull is built from a list of measured and predicted phases of these elements, in the same method. Most of those were relaxed by a learned potential and then loosely by DFT, which in a few left the potential's cell as it was.", "In our tests the cohesive energies of 22 transition metals missed by 0.4 eV per atom on average, and a compound carries its elements' errors in proportion.", "The states at the Fermi level are averaged over about 0.1 eV.", "The formation energy is relative to fcc Pt and fcc Au.", "Our list of phases has no other structure of this formula, so none was compared."], "structure": {"cell": {"a": 6.437, "c": 4.104}, "sites": [["Pt", "2a", 0, 0, 0], ["Au", "8h", 0.2018, 0.3988, 0]], "relaxed_in": "r²SCAN", "before_relaxation": {"source": "a calculated one from the Alexandria database", "space_group": "I4/m", "cell": {"a": 6.504, "c": 4.145}, "sites": [["Pt", "2a", 0, 0, 0], ["Au", "8h", 0.2019, 0.3984, 0]]}}, "values": {"formation_energy_eV_per_atom": 0.022, "energy_above_hull_meV_per_atom": 22, "cohesive_energy_eV_per_atom": 3.85, "band_gap_eV": 0.0, "states_at_fermi_level_per_eV_per_atom": 0.3, "unenhanced_sommerfeld_coefficient_mJ_per_K2_per_mol_of_atoms": 0.72, "density_g_per_cm3": 19.2, "volume_Å3_per_atom": 17.0, "magnetic_order": "none", "formation_energy_with_spin_orbit_eV_per_atom": 0.02, "band_gap_with_spin_orbit_eV": 0.0, "states_at_fermi_level_with_spin_orbit_per_eV_per_atom": 0.33, "dimensions_of_bonding": 3, "is_polar": false, "nearest_neighbours_Å": {"Au–Au": 2.87, "Pt–Au": 2.88}, "neighbours": {"Pt": "12 Au at 2.88 Å [cuboctahedron]", "Au": "9 Au (4 at 2.87, 4 at 2.90 and 1 at 2.91 Å) and 3 Pt at 2.88 Å [cuboctahedron]"}, "lowest_mixture_of_other_formulas": [{"formula": "Au", "share_of_atoms": 0.8}, {"formula": "Pt", "share_of_atoms": 0.2}], "energy_above_that_mixture_meV_per_atom": 22}, "notes_on_the_results": {"notes": ["The relaxed crystal is itself among the listed phases, one from Alexandria.", "No lower state came from starting with parallel or opposed spins."]}, "run_times": {"relaxation_and_ground_state": ["The learned potential PET-MAD, first guess at the structure, which DFT may not use (5 atoms): 14 s on 4 vCPUs (Intel Xeon).", "r²SCAN single point, 7 runs: from 7 s (5 atoms, 96 k-points, spin-polarised) to 16 s (10 atoms, 180 k-points, spin-polarised, light settings) on 4 vCPUs (AMD EPYC), summing to 76 s.", "r²SCAN single point, 2 runs (10 atoms, 180 k-points, spin-polarised, light settings): 8 to 10 s each on 16 vCPUs (AMD EPYC).", "r²SCAN relaxation (5 atoms, 500 k-points, 5 steps): 14 s on 4 vCPUs (AMD EPYC).", "r²SCAN single point with band energies (5 atoms, 500 k-points, bands at 366 k-points): 10 s on 4 vCPUs (AMD EPYC).", "r²SCAN single point with density of states (5 atoms, 7×7×7 k-mesh, 14×14×14 k-mesh for the density of states): 13 s on 4 vCPUs (AMD EPYC).", "r²SCAN+SOC single point with density of states (5 atoms, 7×7×7 k-mesh, 14×14×14 k-mesh for the density of states): 22 s on 16 vCPUs (AMD EPYC).", "Together these used 19 vCPU-minutes."]}}